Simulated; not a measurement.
{"formula": "SmAlO3", "space_group": "Pnma", "property": "large polarons", "method": {"name": "r²SCAN, by Fröhlich's model and Feynman's solution of it, from the band masses, the Born charges and the vibrations at Γ", "program": "our DFT code", "known_error": "In our tests on six simple semiconductors and halides, the electrons' coupling lay within 20% of the value that follows from measurements in five (listed by Devreese, arXiv:cond-mat/0004497) and was half of it in CuCl (whose measured phonon we took from memory), and holes, edges of d or f bands and compounds of Pb, Bi or Po weren't tested; none of those tests used our PAW files with 4f in the core."}, "notes": ["With 4f held in the core, the band edges are those of the other electrons, and the real crystal may have a 4f level between them.", "Masses are in electron masses, at the polar phonons' energy from each band edge, and α is the Fröhlich coupling. The model leaves out short-range forces, which can trap a carrier whatever its α.", "Here k is in the reciprocal vectors of the cell that is given.", "The remaining notes are on the crystal's structure and ground state.", "Sm is calculated as trivalent, with its 4f electrons held in the core, so their moment and levels are left out. Its PAW file is pslibrary's, regenerated with an added f projector that was set by agreement with VASP.", "Sm's empty 4f level may really lie below the conduction band, and narrow the gap.", "The gap in r²SCAN is usually too narrow, unless a real 4f level lies inside it."], "structure": {"cell": {"a": 5.291, "b": 7.47, "c": 5.283}, "sites": [["Sm", "4c", 0.0292, 0.25, 0.4927], ["Al", "4a", 0, 0, 0], ["O", "4c", 0.4896, 0.25, 0.568], ["O", "8d", 0.2229, 0.5364, 0.7237]], "relaxed_in": "r²SCAN", "starting_structure": "a measured one from the Crystallography Open Database"}, "values": {"electron_frohlich_coupling": 2.44, "electron_polaron_binding_meV": 187, "electron_polaron_mass_m_e": 1.4, "hole_frohlich_coupling": null, "hole_polaron_binding_meV": null, "hole_polaron_mass_m_e": null, "mean_longitudinal_polar_phonon_meV": 74}, "ground_state": {"method": "r²SCAN", "program": "our DFT code", "energy_above_hull_meV_per_atom": 0, "magnetic_order_without_4f_moments": "none"}, "notes_on_the_results": {"notes": ["ε∞ is 4.09 and ε₀ is 19.2, and 1/ε∞ − 1/ε₀, as a mean over directions, is 0.192. The longitudinal polar modes that screen most lie between 34 and 93 meV.", "Electrons, at Γ: the conductivity mass is 0.83, and α uses ⟨√m⟩² = 0.85. Summed over the polar modes, α is 2.44, and with a mean phonon of 74 meV the length √(ħ/2mω) is 7.8 Å. The polaron is bound by 187 meV, and its mass is 1.4.", "Holes, at the zone-boundary point k = (0.5, 0, 0.5): the conductivity mass is 2.2, and α uses ⟨√m⟩² = 2.3, over 2 bands. Summed over the polar modes, α is 4.03, and with a mean phonon of 74 meV the length √(ħ/2mω) is 4.7 Å. The polaron is bound by 316 meV, and its mass is 6.0. The bands' mixing, which is left out, would make the polaron heavier. By direction and band, the masses run from about 1.4 to 4.4 or more, so one mass stands for them only roughly. So heavy a carrier, with so short a length, may really be a small polaron, which this model doesn't describe. None of these numbers for the holes counts as a value, since in r²SCAN another valley at Γ, or a flat stretch of the band, lies within 0.05 eV of their edge, and the model leaves that out."]}, "run_times": {"this_property": ["Our DFT code, r²SCAN DFPT Γ-point phonons, permittivity and Born charges with their ground state (20 atoms, 54 k-points): 2.5 min on 16 vCPUs (AMD EPYC).", "Our DFT code, r²SCAN single point with band energies, 2 runs (20 atoms, 54 k-points, bands at 56 k-points): 4 to 8 s each on 16 vCPUs.", "Our DFT code, r²SCAN single point with band energies, 3 runs (20 atoms, 54 k-points): from 8 s (bands at 18 k-points) to 17 s (bands at 25 k-points) on 4 vCPUs, summing to 34 s.", "Together these used 46 vCPU-minutes."]}}